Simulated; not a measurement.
{"formula": "Sc6Zr2N", "space_group": "C2/c", "property": "magnetic moments under pressure", "method": {"name": "r²SCAN, from cells of slightly less and more volume with the shape and atoms relaxed, at 0 K", "program": "dft", "known_error": "In our tests of r²SCAN on three strongly magnetic metals, the net moment's fall with pressure was within 12% of the measured one in two of them, but three times too small in YFe₂, and in 29 crystals whose d ln m/d ln V was 1 or more, another meta-GGA found no magnetic order in half, and typically differed by a factor of two in the rest."}, "caution": "The crystal's structure or ground state is in some doubt; see the notes after the results.", "values": {"log_moment_slope_with_log_volume": 0.36, "hydrostatic_bulk_modulus_GPa": 75.2}, "structure": {"cell": {"a": 10.59, "b": 13.052, "c": 5.646, "beta": 90.36}, "sites": [["Sc", "8f", 0.1194, 0.0566, 0.4278], ["Sc", "8f", 0.1241, 0.1835, 0.9138], ["Sc", "8f", 0.1222, 0.3156, 0.4111], ["Zr", "8f", 0.1177, 0.4386, 0.9101], ["N", "4e", 0, 0.9372, 0.25]], "relaxed_in": "r²SCAN", "starting_structure": "a calculated one from the Alexandria database"}, "ground_state": {"method": "r²SCAN", "program": "dft", "energy_above_hull_meV_per_atom": 57, "magnetic_order": "ferromagnetic"}, "notes_on_the_results": {"notes": ["With 2% less and more volume (steps of 0.02 in ln V), and the shape and atoms relaxed, in the same magnetic order, the pressure changes by +1.56 and −1.45 GPa, which is a bulk modulus of 75.2 GPa. Each 1% of volume changes a by 0.36%, b by 0.35% and c by 0.30%, and the angles too.", "The integral of the spin density's size, which is 0.39 μB per atom, changes by −0.68% when squeezed and by +0.74% when stretched, so d ln m/d ln V is 0.36. The net moment changes by −0.015 and +0.016 μB per formula unit.", "The remaining notes are on the crystal's structure and ground state.", "DFT often gives a metal weak moments that the real one lacks, so this one's may not be real."]}, "run_times": {"this_property": ["r²SCAN relaxation in a fixed cell, 7 runs (18 atoms, 240 k-points, spin-polarised): from 82 s (1 step) to 3.1 min (4 steps) on 16 vCPUs (AMD EPYC), summing to 16 min."]}}